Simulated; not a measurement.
{"formula": "BaPd2Se4", "space_group": "P2_1/m", "property": "Seebeck coefficient against doping and temperature", "of": {"carriers": "electrons"}, "method": {"name": "Boltzmann equation at a constant relaxation time, on r²SCAN's bands with spin–orbit coupling and without rVV10", "program": "The DFT code and BoltzTraP2 26.3.1", "known_error": "In our tests on 18 doped crystals with gaps under 1 eV in r²SCAN, it missed 76 measured coefficients by 24 μV/K in the median, and nine in ten by under 100."}, "notes": ["BoltzTraP2 interpolated the bands from 199 k-points that symmetry leaves distinct, and misses further points near the edges by about 1 meV.", "Each mass is that of one parabolic band with as many electrons and the same conductivity or Seebeck coefficient. Those are of the electrons alone, and count the undoped crystal's own among them.", "The values without an axis are for grains of all orientations side by side. In so low a symmetry the axes are the conductivity's principal ones, which are found anew at each doping and temperature.", "While one sign of carrier conducts, the coefficient depends on how the relaxation time changes with energy, and not on its length. The second set of values has scattering in proportion to the density of states, which in doped crystals missed measurements by more, nearly always falling short, and sometimes had the wrong sign.", "The highest power factor is sought among the dopings of 10¹⁷ to 10²¹ per cm³ that give the coefficient the carriers' own sign, and leave the Fermi level within 0.5 eV of the gap.", "Doping only moves the Fermi level in the static crystal's bands, which is crude at 10²¹ per cm³. Phonon drag and polarons are left out, and whether the crystal can be so doped or so heated isn't calculated."], "caution": "Some of these results are doubtful; see the notes after them.", "structure": {"cell": {"a": 6.961, "b": 7.073, "c": 7.579, "beta": 110.27}, "sites": [["Ba", "2e", 0.2805, 0.25, 0.4882], ["Pd", "2a", 0, 0, 0], ["Pd", "2e", 0.5192, 0.25, 0.0143], ["Se", "2e", 0.0443, 0.25, 0.7938], ["Se", "2e", 0.7863, 0.25, 0.4849], ["Se", "4f", 0.3724, 0.0018, 0.1533]], "relaxed_in": "r²SCAN+rVV10", "starting_structure": "a calculated one, made by putting other elements into a structure from the Materials Project or the Crystallography Open Database and relaxing it with the learned potential PET-OMat"}, "values": {"net_doping_per_cm3": [1e+18, 1e+19, 1e+20, 1e+21], "seebeck_coefficient_microvolt_per_K": {"300 K": [-462, -267, -96, -17], "600 K": [-523, -347, -160, -35], "900 K": [-285, -359, -203, -57]}, "seebeck_coefficient_with_scattering_by_density_of_states_microvolt_per_K": {"300 K": [-422, -230, -70, 8], "600 K": [-496, -306, -122, 11], "900 K": [-398, -337, -158, 4]}, "seebeck_coefficient_by_axis_microvolt_per_K": {"best conducting": {"300 K": [-458, -262, -93, -18], "600 K": [-524, -343, -156, -33], "900 K": [-321, -362, -199, -49]}, "second": {"300 K": [-476, -280, -105, -20], "600 K": [-538, -360, -170, -41], "900 K": [-344, -377, -213, -62]}, "third": {"300 K": [-460, -265, -93, -10], "600 K": [-502, -344, -157, -29], "900 K": [-138, -328, -201, -71]}}, "conductivity_over_relaxation_time_1e18_per_ohm_m_s": {"300 K": [0.041, 0.41, 4.2, 30], "600 K": [0.043, 0.41, 4.0, 29], "900 K": [0.18, 0.44, 3.8, 26]}, "conductivity_over_relaxation_time_by_axis_1e18_per_ohm_m_s": {"best conducting": {"300 K": [0.071, 0.71, 6.8, 47], "600 K": [0.071, 0.67, 6.5, 44], "900 K": [0.29, 0.7, 6.1, 39]}, "second": {"300 K": [0.028, 0.28, 3.2, 28], "600 K": [0.032, 0.31, 3.2, 26], "900 K": [0.14, 0.35, 3.1, 24]}, "third": {"300 K": [0.025, 0.25, 2.5, 17], "600 K": [0.026, 0.24, 2.4, 15], "900 K": [0.13, 0.26, 2.2, 15]}}, "undoped_seebeck_coefficient_microvolt_per_K": {"600 K": -296, "900 K": -247}, "undoped_seebeck_coefficient_with_scattering_by_density_of_states_microvolt_per_K": {"600 K": -556, "900 K": -400}, "undoped_seebeck_coefficient_by_axis_microvolt_per_K": {"best conducting": {"600 K": -349, "900 K": -289}, "second": {"600 K": -69, "900 K": -322}, "third": {"600 K": -417, "900 K": -78}}, "undoped_conductivity_over_relaxation_time_1e18_per_ohm_m_s": {"600 K": 0.011, "900 K": 0.17}, "undoped_conductivity_over_relaxation_time_by_axis_1e18_per_ohm_m_s": {"best conducting": {"600 K": 0.017, "900 K": 0.26}, "second": {"600 K": 0.0081, "900 K": 0.13}, "third": {"600 K": 0.0077, "900 K": 0.12}}, "undoped_carriers_of_each_sign_per_cm3": {"600 K": 2e+17, "900 K": 3.4e+18}, "fermi_level_above_the_conduction_band_bottom_eV": {"300 K": [-0.08, -0.01, 0.09, 0.44], "600 K": [-0.2, -0.08, 0.07, 0.42], "900 K": [-0.24, -0.16, 0.04, 0.39]}, "conductivity_mass_in_electron_masses": {"300 K": [0.68, 0.68, 0.68, 0.93], "600 K": [0.69, 0.69, 0.7, 0.99], "900 K": [0.72, 0.72, 0.74, 1.1]}, "seebeck_mass_in_electron_masses": {"300 K": [0.79, 0.78, 0.74, 0.56], "600 K": [0.74, 0.74, 0.72, 0.58], "900 K": [0.72, 0.72, 0.71, 0.65]}, "highest_power_factor_over_relaxation_time_1e10_W_per_m_K2_s": {"300 K": 4.1, "600 K": 10, "900 K": 17}, "doping_at_that_power_factor_per_cm3": {"300 K": 5e+19, "600 K": 1e+20, "900 K": 2e+20}, "seebeck_coefficient_at_that_power_factor_microvolt_per_K": {"300 K": -141, "600 K": -146, "900 K": -157}, "gap_of_these_bands_eV": 0.66}, "ground_state": {"method": "r²SCAN+rVV10", "program": "dft", "energy_above_hull_meV_per_atom": 0, "magnetic_order": "none"}, "notes_on_the_results": {"notes": ["The undoped crystal's own electrons and holes change the coefficient by 10 μV/K or more up to 10¹⁸ per cm³ at 600 K and up to 10¹⁹ at 900 K, and the second set's often at heavier doping and lower temperature too. Those values hang on the gap, and on giving electrons and holes the same relaxation time. r²SCAN usually makes a gap too narrow. HSE06 gives these bands a gap of 1.09 eV.", "The bands have a gap of 0.66 eV, against a gap of 0.69 eV without spin–orbit coupling.", "Within 0.3 eV of their bottom, the conduction bands have minima at the zone-boundary point k = (0.5, 0, −0.5) (one valley). Here k is in the reciprocal axes of the conventional cell. Valleys with a barrier of under 15 meV between them count as one.", "The undoped values hang on the gap, and the coefficient above all on the assumption that electrons and holes have the same relaxation time. At 300 K the gap is too wide for the sums to give them.", "The remaining notes are on the crystal's structure and ground state.", "At its size, the gap in r²SCAN+rVV10 is typically 20 to 40% too narrow, by our tests, and can be under half the real one."]}, "run_times": {"this_property": ["r²SCAN single point (14 atoms, 30 k-points): 16 s on 4 vCPUs (AMD EPYC).", "r²SCAN single point (14 atoms, 120 k-points): 14 s on 16 vCPUs (AMD EPYC).", "r²SCAN single point with band energies, 2 runs (14 atoms, 72 k-points): 12 s (bands at 22 k-points) and 22 s (bands at 128 k-points) on 16 vCPUs (AMD EPYC).", "r²SCAN+SOC single point with band energies, 3 runs (14 atoms, 48 k-points): from 60 s (bands at 40 k-points) to 2.8 min (bands at 137 k-points) on 16 vCPUs (Intel Xeon), summing to 5.4 min.", "BoltzTraP2, band interpolation and Boltzmann transport (14 atoms, 13 bands, 199 irreducible k-points): 5 s on 4 vCPUs (AMD EPYC).", "BoltzTraP2, band interpolation and search for valleys (14 atoms, 13 bands, 199 irreducible k-points): 3 s on 4 vCPUs (AMD EPYC).", "Together these used 1.7 vCPU-hours."]}}